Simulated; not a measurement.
{"formula": "SiP2O7", "space_group": "P6_3/m", "property": "band gap under pressure", "method": {"name": "r²SCAN, from cells of slightly less and more volume with the shape and atoms relaxed, at 0 K", "program": "dft", "known_error": "In our tests of r²SCAN on nine mostly stiff crystals without moments, the gap's dE/d ln V was on average 1.0 eV from the measured one and its dE/dP 7 meV per GPa, though a soft crystal's error per GPa can be many times that."}, "notes": ["The remaining notes are on the crystal's structure and ground state.", "A real form can lie above another if it is made at high pressure or temperature. DFT can also misrank two forms, as r²SCAN puts rutile above anatase, and hcp Co above bcc.", "The gap in r²SCAN is typically 20 to 30% too narrow, by our tests."], "structure": {"cell": {"a": 4.72, "c": 12.032}, "sites": [["Si", "2b", 0, 0, 0], ["P", "4f", "1/3", "2/3", 0.12], ["O", "2c", "1/3", "2/3", 0.25], ["O", "12i", 0.064, 0.3298, 0.086]], "relaxed_in": "r²SCAN", "starting_structure": "a calculated one from the Open Quantum Materials Database"}, "values": {"gap_slope_with_pressure_meV_per_GPa": 78.7, "gap_slope_with_log_volume_eV": -6.71, "least_direct_gap_slope_with_log_volume_eV": -6.71, "hydrostatic_bulk_modulus_GPa": 85.3}, "ground_state": {"method": "r²SCAN", "program": "dft", "energy_above_hull_meV_per_atom": 6, "band_gap_eV": 6.98, "magnetic_order": "none"}, "notes_on_the_results": {"notes": ["With 2% less and more volume (steps of 0.02 in ln V), and the shape and atoms relaxed, the pressure changes by +1.76 and −1.66 GPa, which is a bulk modulus of 85.3 GPa. Each 1% of volume changes a by 0.45% and c by 0.10%.", "The r²SCAN gap changes by +130 meV when squeezed and by −138 meV when stretched, so dE/d ln V is −6.71 eV and dE/dP is 78.7 meV per GPa.", "The gap stays direct, so the least direct gap has nearly the same slope.", "The remaining notes are on the crystal's structure and ground state.", "The crystal lies 6 meV per atom above another structure of this formula, a measured one (COD 8103663) in space group P2_1/c."]}, "run_times": {"this_property": ["r²SCAN relaxation in a fixed cell, 5 runs (20 atoms, 192 k-points): from 6 s (3 steps) to 12 s (4 steps) on 16 vCPUs (AMD EPYC), summing to 45 s.", "r²SCAN single point with band energies, 3 runs (20 atoms, 50 k-points, bands at 30 k-points): 10 to 11 s each on 4 vCPUs (AMD EPYC), summing to 31 s.", "Together these used 14 vCPU-minutes."]}}